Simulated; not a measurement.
{"formula": "TaNbWMo", "space_group": "P4mm", "property": "relaxed structure and formation energy", "method": {"name": "r²SCAN", "program": "dft", "known_error": "On alloys and other crystals with few anions or none in our tests, it missed measured formation enthalpies by 0.05 eV per atom and volumes by 1.5% on average. Its competing phases and elements may have used any of our builds. Put on one zero, their energies agreed within 0.13 meV per atom in nine of ten, but about one magnetic run in fifty ended in another state."}, "notes": ["A learned potential took the relaxation's first steps, and DFT finished it. No distortion of lower symmetry was looked for, except any that an order of spins or orbitals brings, so the crystal may be unstable against one.", "The values with spin–orbit coupling rest on a further run, with no atom moved. All the others leave it out.", "The hull is built from a list of measured and predicted phases of these elements, in the same method. Most of those were relaxed by a learned potential and then loosely by DFT, which in a few left the potential's cell as it was.", "In our tests the cohesive energies of 22 transition metals missed by 0.4 eV per atom on average, and a compound carries its elements' errors in proportion.", "The states at the Fermi level are averaged over about 0.1 eV.", "The formation energy is relative to bcc Ta, bcc Nb, bcc W and bcc Mo.", "Our list of phases has no other structure of this formula, so none was compared."], "structure": {"cell": {"a": 3.219, "c": 6.452}, "sites": [["Ta", "1a", 0, 0, 0], ["Nb", "1a", 0, 0, 0.4976], ["W", "1b", 0.5, 0.5, 0.7485], ["Mo", "1b", 0.5, 0.5, 0.2493]], "relaxed_in": "r²SCAN", "before_relaxation": {"source": "a calculated one from the Alexandria database", "space_group": "P4mm", "cell": {"a": 3.235, "c": 6.475}, "sites": [["Ta", "1a", 0, 0, 0], ["Nb", "1a", 0, 0, 0.4976], ["W", "1b", 0.5, 0.5, 0.7489], ["Mo", "1b", 0.5, 0.5, 0.2488]]}}, "values": {"formation_energy_eV_per_atom": -0.118, "energy_above_hull_meV_per_atom": 15, "cohesive_energy_eV_per_atom": 7.11, "band_gap_eV": 0.0, "states_at_fermi_level_per_eV_per_atom": 0.57, "unenhanced_sommerfeld_coefficient_mJ_per_K2_per_mol_of_atoms": 1.35, "density_g_per_cm3": 13.75, "volume_Å3_per_atom": 16.71, "magnetic_order": "none", "formation_energy_with_spin_orbit_eV_per_atom": -0.114, "band_gap_with_spin_orbit_eV": 0.0, "states_at_fermi_level_with_spin_orbit_per_eV_per_atom": 0.59, "dimensions_of_bonding": 3, "is_polar": true, "nearest_neighbours_Å": {"Nb–Mo": 2.78, "Nb–W": 2.79, "Ta–Mo": 2.79}, "neighbours": {"Ta": "4 Mo at 2.79 Å, 4 W at 2.80 Å, 2 Nb at 3.21 and 3.24 Å and 4 Ta at 3.22 Å", "Nb": "4 Mo at 2.78 Å, 4 W at 2.79 Å, 2 Ta at 3.21 and 3.24 Å and 4 Nb at 3.22 Å", "W": "4 Nb at 2.79 Å, 4 Ta at 2.80 Å, 4 W at 3.22 Å and 2 Mo at 3.22 and 3.23 Å", "Mo": "4 Nb at 2.78 Å, 4 Ta at 2.79 Å, 4 Mo at 3.22 Å and 2 W at 3.22 and 3.23 Å"}, "lowest_mixture_of_other_formulas": [{"formula": "Ta2Nb3Mo4", "space_group": "P-3m1", "share_of_atoms": 0.562, "formation_energy_eV_per_atom": -0.156, "structure_is_by_analogy": true}, {"formula": "TaW2", "space_group": "I4/mmm", "share_of_atoms": 0.375, "formation_energy_eV_per_atom": -0.119, "structure_is_from": "OQMD"}, {"formula": "Nb", "share_of_atoms": 0.062}], "energy_above_that_mixture_meV_per_atom": 15}, "measured": ["Measured on Nb25Mo25Ta25W25 (bcc, Im-3m): density 13.7 g/cm³.", "Measured on WNbMoTa (bcc, Im-3m): density 13.75 g/cm³ (as-cast, near-equiatomic)."], "notes_on_the_results": {"notes": ["No lower state came from starting with parallel or opposed spins."]}, "run_times": {"relaxation_and_ground_state": ["The learned potential PET-MAD, first guess at the structure, which DFT may not use (4 atoms): 12 s on 4 vCPUs (AMD EPYC).", "r²SCAN single point, 10 runs: from 7 s (4 atoms, 486 k-points, light settings) to 27 s (8 atoms, 256 k-points, spin-polarised, light settings) on 4 vCPUs (AMD EPYC), summing to 2.2 min.", "r²SCAN relaxation (4 atoms, 512 k-points, 5 steps): 11 s on 4 vCPUs (AMD EPYC).", "r²SCAN relaxation (4 atoms, 3,150 k-points, 6 steps): 17 s on 16 vCPUs (AMD EPYC).", "r²SCAN single point with band energies (4 atoms, 648 k-points, bands at 277 k-points): 11 s on 4 vCPUs (AMD EPYC).", "r²SCAN single point with density of states (4 atoms, 1,944 k-points): 17 s on 4 vCPUs (AMD EPYC).", "r²SCAN+SOC single point with density of states (4 atoms, 1,944 k-points): 16 s on 16 vCPUs (AMD EPYC).", "Together these used 21 vCPU-minutes."]}}